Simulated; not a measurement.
{"formula": "Ir2NiGe", "space_group": "Fmmm", "property": "plasma frequency and Fermi velocity", "method": {"name": "r²SCAN", "program": "The DFT code and BoltzTraP2 26.3.1", "known_error": "In our tests on 28 metals, its plasma frequencies missed the measured ones by 13% in the median and were mostly too high, most of all in the magnets Fe and FeSn, at 1.7 and 2.6 times the measured."}, "notes": ["BoltzTraP2 interpolated the bands from 865 irreducible k-points. The sums over the Fermi surface are at 300 K, without spin–orbit coupling. The plasma frequency is Drude's, unscreened. All electrons are taken to have one mean free path λ, which isn't calculated. Correlations that make electrons heavier are left out."], "structure": {"cell": {"a": 6.98, "b": 7.715, "c": 7.851}, "sites": [["Ir", "8f", 0.25, 0.25, 0.25], ["Ir", "8g", 0.1965, 0, 0], ["Ni", "8h", 0, 0.2919, 0], ["Ge", "8i", 0, 0, 0.269]], "relaxed_in": "r²SCAN", "starting_structure": "a calculated one from the Alexandria database"}, "values": {"plasma_frequency_eV": 2.18, "rms_fermi_velocity_1e5_m_per_s": 2.03, "resistivity_times_mean_free_path_1e-16_ohm_m2": 24.6, "lowest_plasma_frequency_eV": 1.71, "highest_plasma_frequency_eV": 2.61, "resistivity_times_mean_free_path_along_best_axis_1e-16_ohm_m2": 18.0, "resistivity_times_mean_free_path_along_worst_axis_1e-16_ohm_m2": 35.2}, "ground_state": {"method": "r²SCAN", "program": "dft", "energy_above_hull_meV_per_atom": 87, "magnetic_order": "none"}, "notes_on_the_results": {"notes": ["The plasma frequency is 2.61 eV along b, 2.12 along c and 1.71 along a, with a root mean square of 2.18. On their own k-mesh, these sums have 0.58 states per eV and atom at the Fermi level.", "The resistivity times λ is 18.0 × 10⁻¹⁶ Ω m² along b, 26.3 along c and 35.2 along a, with a harmonic mean of 24.6.", "The remaining notes are on the crystal's structure and ground state.", "Spin–orbit coupling takes the ground state's density of states at the Fermi level from 0.66 to 0.51 per eV per atom."]}, "run_times": {"this_property": ["r²SCAN single point with band energies (8 atoms, 432 k-points, bands at 125 k-points): 20 s on 4 vCPUs (Intel Xeon).", "r²SCAN single point with band energies, 4 runs (8 atoms, 432 k-points): from 10 s (bands at 320 k-points) to 18 s (bands at 865 k-points) on 16 vCPUs, summing to 54 s.", "BoltzTraP2, band interpolation and Boltzmann transport, 3 runs (8 atoms, 5 bands): from 5 s (125 irreducible k-points) to 7 s (865 irreducible k-points) on 4 vCPUs (Intel Xeon), summing to 17 s.", "Together these used 17 vCPU-minutes."]}}